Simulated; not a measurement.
{"material": "amorphous Ge₃₈Sb₁₄Te₃₂.₂S₁₅.₈", "family": "chalcogenide glasses", "design": {"Ge": 38, "As": 0, "Sb": 14, "Si": 0, "Ga": 0, "chalcogens": {"Te": 67, "S": 33}}, "nominal_atomic_percent": {"Ge": 38, "Sb": 14, "Te": 32.16, "S": 15.84}, "method": "A learned potential (a NEP fitted to r²SCAN-D3) cooled 16 melts of about 400 atoms from 1400 K at 0.5 K/ps in LAMMPS. The melts were cooled under 0.1 GPa, which was then released. The densities and neighbours are the potential's, at 300 K, over the 16 that stayed amorphous. The mean coordination counts an atom's neighbours, which lie within 1.18 times the sum of the covalent radii. The neighbours are counted in the same way. The rest are means over small cells, which the potential quenched faster. r²SCAN-D3 in the DFT code relaxed the atoms without spin, in a cell whose volume the potential had set, and HSE06 was run on the result. A gap lies between a cell's highest filled and lowest empty levels at Γ. The gap without tail states leaves about four orbitals per hundred atoms out of each band. The formation energy is from the elements' crystals, with no correction. The quench is many orders of magnitude faster than any real melt's, and the glass has no hydrogen or pores, so a deposited film may be denser or lighter. This composition may crystallise or unmix when it is really melted. In tests r²SCAN-D3 lowered the potential's resting cells by 20 to 75 meV/atom, so the potential's structures are approximate.", "check_against_measurements": {"summary": "This method's density was compared with 44 bulk chalcogenide glasses. It was 5% low on average and 12% low at worst, and a change between any two was off by 4.4% (root mean square). Between like glasses of one series it did no better than keeping the volume of an atom constant. The error follows the composition, for a reason that is unchecked. Ge–As–Se glasses with at most 25% Ge and at least 60% Se were 6 to 10% too light and GeS₂ 12%, while selenides with 33 to 40% Ge were within 2%, glasses with Ga within about 3%, and tellurides 0 to 5% too light. The number density is the same quantity over the known mean mass, so it has the same errors. No deposited film was compared, and nor was any gap, formation energy or coordination number.", "properties": {"density": {"bar": "met", "least_change_taken_as_resolved": "13%"}, "number density": {"bar": "met", "least_change_taken_as_resolved": "13%"}}}, "density_g_per_cm3": {"mean": 5.073, "standard_error": 0.009}, "atoms_per_nm3": {"mean": 33.662, "standard_error": 0.06}, "mean_coordination": {"mean": 3.044, "standard_error": 0.009}, "formation_energy_ev_per_atom": {"mean": -0.008, "standard_error": 0.003}, "r2scan_gap_ev": {"mean": 0.432, "standard_error": 0.038}, "r2scan_gap_without_tail_states_ev": {"mean": 1.11, "standard_error": 0.024}, "hse06_gap_ev": {"mean": 0.66, "standard_error": 0.052}, "hse06_gap_without_tail_states_ev": {"mean": 1.409, "standard_error": 0.025}, "each_glass_density_g_per_cm3": [5.086, 5.127, 5.117, 5.096, 5.056, 5.02, 5.091, 5.051, 5.068, 5.019, 5.056, 5.041, 5.039, 5.111, 5.126, 5.071], "neighbours": {"Ge": {"Ge": {"number": 0.994, "distance_angstrom": 2.543}, "Sb": {"number": 0.293, "distance_angstrom": 2.75}, "S": {"number": 0.804, "distance_angstrom": 2.344}, "Te": {"number": 1.579, "distance_angstrom": 2.746}}, "Sb": {"Ge": {"number": 0.795, "distance_angstrom": 2.75}, "Sb": {"number": 0.645, "distance_angstrom": 2.972}, "S": {"number": 0.373, "distance_angstrom": 2.538}, "Te": {"number": 1.545, "distance_angstrom": 2.962}}, "S": {"Ge": {"number": 1.928, "distance_angstrom": 2.344}, "Sb": {"number": 0.329, "distance_angstrom": 2.538}}, "Te": {"Ge": {"number": 1.865, "distance_angstrom": 2.746}, "Sb": {"number": 0.672, "distance_angstrom": 2.962}, "Te": {"number": 0.018, "distance_angstrom": 3.052}}}, "small_cells": {"asked": 6, "relaxed": 6, "with_hse06": 6, "whose_relaxation_ended_early": 0, "with_crystalline_order": 0}, "run_times": ["a learned potential's quench at 0.5 K/ps in LAMMPS, 4 melts to a run, 4 runs (399 to 401 atoms): 6,459 to 6,501 s each on 4 vCPUs (AMD EPYC).", "a learned potential's quench of 6 small cells in LAMMPS (82 atoms): 160 s on 4 vCPUs (AMD EPYC).", "r²SCAN-D3 relaxation, 6 runs (76 to 82 atoms): 86 to 414 s each on 16 vCPUs (AMD EPYC, Intel Xeon).", "r²SCAN-D3 single point, 6 runs (76 to 82 atoms): 9 to 20 s each on 16 vCPUs (AMD EPYC, Intel Xeon).", "HSE06 single point, 6 runs (76 to 82 atoms): 24 to 40 s each on 16 vCPUs (AMD EPYC, Intel Xeon)."]}